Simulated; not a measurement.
{"formula": "Pd2SnTe3", "space_group": "P-3m1", "property": "Mössbauer parameters", "of": {"nucleus": "119Sn"}, "method": {"name": "r²SCAN+rVV10", "program": "dft", "known_error": "In our tests its isomer shifts missed 27 measured ones by 0.12 mm/s on average, and its splittings were typically a quarter off, and too large for tin(II)."}, "notes": ["The parameters are for atoms at rest. Velocities are for the γ ray of 23.87 keV. The splitting has the sign of eQVzz, for the excited level's tabulated quadrupole moment Q of −132 mb (Stone, IAEA, INDC(NDS)-0833, 2021).", "The isomer shift is against CaSnO₃ or SnO₂, from the density at the nucleus by a straight line that is fitted to the measured shifts of 27 sites. How well it ranks similar crystals hasn't been tested.", "Spin–orbit coupling is left out, which can move the gradients at and beside Sn and Te. In our tests it moved some heavy elements' by next to nothing, and Bi's in Bi₂Se₃ by over half."], "values": {"sites": {"Sn": {"isomer_shift_mm_per_s": 2.83, "quadrupole_splitting_mm_per_s": 0.12, "Vzz_1e21_V_per_m2": -1.43, "asymmetry": 0, "Vzz_axis": "along c"}}}, "structure": {"cell": {"a": 7.997, "c": 5.258}, "sites": [["Pd", "1a", 0, 0, 0], ["Pd", "3e", 0.5, 0, 0], ["Sn", "2d", "1/3", "2/3", 0.2995], ["Te", "6i", 0.1715, 0.8285, 0.7357]], "relaxed_in": "r²SCAN+rVV10", "starting_structure": "a calculated one from the Alexandria database"}, "ground_state": {"method": "r²SCAN+rVV10", "program": "dft", "energy_above_hull_meV_per_atom": 53, "magnetic_order": "none"}, "notes_on_the_results": {"notes": ["At Sn, a coarser mesh of k-points changes the quadrupole splitting by 0.02 mm/s.", "By Löwdin's projections, Sn's valence shell holds 1.75 s and 2.24 p electrons, of which the p orbital along the axis of Vzz holds 0.75 electrons, and the two across it 0.74 each on average. These counts move charge from anions to cations, so they compare only between sites with like neighbours, and to about 0.03 electron. In our tests an imbalance of under 0.2 electron followed the gradient poorly. In a few test crystals an s electron was worth about +3.6 mm/s of shift, and a p electron −0.4."]}, "run_times": {"this_property": ["r²SCAN+rVV10 single point with electric field gradients, 2 runs (12 atoms): 17 s (480 k-points) and 21 s (768 k-points) on 16 vCPUs (AMD EPYC).", "r²SCAN+rVV10 single point (12 atoms, 480 k-points): 15 s on 16 vCPUs (AMD EPYC).", "Together these used 14 vCPU-minutes."]}}